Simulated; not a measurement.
{"formula": "Tl4Mg3SnF12", "space_group": "Im-3m", "property": "spin–orbit splittings at the band edges", "method": {"name": "r²SCAN with spin–orbit coupling", "program": "dft", "known_error": "In our tests on 11 semiconductors with no atom heavier than tellurium, r²SCAN's split-off energies were typically 5% under the measured ones (in Carrier and Wei, arXiv:cond-mat/0403409), while its gaps are usually too narrow, and its spin splittings have had only one test against measurement (Sakano et al., arXiv:1205.3005)."}, "notes": ["The bands, and so the gap, were made self-consistent with spin–orbit coupling, with no atom moved.", "The crystal has an inversion, which with time reversal keeps every level twofold, so no band's spins are split.", "Coordinates of k are in the reciprocal axes of the conventional cell.", "The remaining notes are on the crystal's structure and ground state.", "Without spin–orbit coupling, the gap in r²SCAN of a halide of Tl or Pb is typically about 10% too narrow.", "With spin–orbit coupling a gap in r²SCAN is usually too narrow, so it needn't be nearer the real one than the gap without."], "structure": {"cell": {"a": 8.453}, "sites": [["Tl", "8c", 0.25, 0.25, 0.25], ["Mg", "6b", 0, 0.5, 0.5], ["Sn", "2a", 0, 0, 0], ["F", "12d", 0.25, 0, 0.5], ["F", "12e", 0.2739, 0, 0]], "relaxed_in": "r²SCAN", "starting_structure": "a calculated one from the Alexandria database"}, "values": {"r²SCAN_gap_without_the_coupling_eV": 3.57, "r²SCAN_gap_with_the_coupling_eV": 3.31, "valence_top_at": "near k = (0.25, 0.25, 0.25)", "conduction_bottom_at": "H", "valence_spin_splitting_meV": 0, "valence_spin_splitting_coefficient_α_eV_Å": 0, "conduction_spin_splitting_meV": 0, "conduction_spin_splitting_coefficient_α_eV_Å": 0}, "ground_state": {"method": "r²SCAN", "program": "dft", "energy_above_hull_meV_per_atom": 55, "magnetic_order": "none"}, "notes_on_the_results": {"notes": ["Without the coupling, neither edge is a threefold level that lies clear of the other bands, so no split-off energy is given."]}, "run_times": {"this_property": ["r²SCAN+SOC single point with band energies (20 atoms, 32 k-points, with a search for the band edges over many further k-points): 14 s on 16 vCPUs (Intel Xeon)."]}}